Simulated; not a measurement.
{"formula": "AmOI", "space_group": "P4/nmm", "property": "band gap", "method": {"name": "HSE06, without phonons or spin–orbit coupling", "program": "our DFT code", "known_error": "We have no test on such magnets, and in our tests on four magnetic dioxides of actinides HSE06 missed the measured gap by 0.3 eV on average."}, "notes": ["The least direct gap is taken within one spin.", "With americium this gap may depend on the code: in our one test, of its diiodide, VASP's was 0.4 eV narrower than our DFT code's.", "HSE06's band edges were sought on its k-mesh, at points where the ground state's bands lie at or near their edges, and where its own levels pointed to a narrower gap. So a place that symmetry doesn't fix is usually taken from those bands, and is only rough.", "HSE06 with spin–orbit coupling isn't set up here for magnets.", "Spin–orbit coupling, which is left out, splits a partly filled f shell, and may change this gap markedly.", "Coordinates of k are in the reciprocal axes of the conventional cell.", "The remaining notes are on the crystal's structure and ground state.", "Nearly all the compounds of Am from which the hull is built are copies of like elements' compounds, so a missing competing phase is likelier than usual.", "A partly filled 5f shell has several states in r²SCAN, and a calculation can end in one that is up to 0.1 eV per atom above the lowest, with another gap and another ranking of the magnetic orders. In our tests against measurement, r²SCAN bound trivalent americium too weakly, by about 0.8 eV for each Am atom, and tetravalent by 0.4. So it can make americium divalent where it really isn't.", "The ground state's moments on americium are the spins alone, without the orbital moments that spin–orbit coupling brings. In trivalent americium, the usual kind, the orbital moment cancels the spin, so americium may really have no moment.", "r²SCAN+rVV10 can give a metal moments that are too large, or that the real one lacks, and can choose the wrong order."], "caution": "The crystal's structure or ground state is in some doubt; see the notes after the results.", "values": {"band_gap_eV": 2.08, "gap_type": "indirect", "valence_top_at": "near k = (0.29, 0, 0)", "conduction_bottom_at": "Γ", "least_direct_gap_eV": 2.15, "least_direct_gap_at": "Γ", "band_gap_with_spin_orbit_eV": null}, "structure": {"origin_choice": 2, "cell": {"a": 3.998, "c": 9.257}, "sites": [["Am", "2c", 0.25, 0.25, 0.1282], ["O", "2a", 0.75, 0.25, 0], ["I", "2c", 0.25, 0.25, 0.6696]], "relaxed_in": "r²SCAN+rVV10", "starting_structure": "a guess, made by putting other elements into another crystal's structure, with its cell estimated from like compounds, by learned potentials and a fit to DFT's volumes"}, "ground_state": {"method": "r²SCAN+rVV10", "program": "our DFT code", "energy_above_hull_meV_per_atom": 0, "band_gap_eV": 0.0, "band_gap_with_spin_orbit_eV": 0.0, "magnetic_order": "ferromagnetic", "kind_of_order_is_decided_in_this_method": false}, "notes_on_the_results": {"notes": ["Both edges belong to the majority spin.", "The structure was relaxed as a metal's, since r²SCAN+rVV10 leaves it no gap.", "The remaining notes are on the crystal's structure and ground state.", "The magnetic order is undecided, since the lowest states are too close to rank with confidence.", "r²SCAN puts the filled 5f levels of americium too high and the empty ones too low, which can close a gap, and then makes its magnetic order unreliable. Such salts are usually insulators, so the real crystal may well have a gap.", "Spin–orbit coupling takes the ground state's density of states at the Fermi level from 0.30 to 0.98 per eV per atom. So large a change may come from a sharp peak, and is then unreliable."]}, "run_times": {"this_property": ["Our DFT code, HSE06 single point with band energies, 3 runs (6 atoms, 147 k-points, spin-polarised): from 71 s (bands at 1 k-point) to 9.3 min (bands at 10 k-points) on 16 vCPUs, summing to 14 min.", "Our DFT code, PBEsol+U single point, 2 runs (6 atoms, 16 k-points, spin-polarised): 6 to 11 s each on 4 vCPUs (Intel Xeon).", "Our DFT code, PBEsol+U search for the lowest filling of the orbitals (6 atoms, 16 k-points, spin-polarised, light settings): 9 s on 4 vCPUs (Intel Xeon).", "Together these used 3.9 vCPU-hours."]}}